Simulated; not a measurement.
{"formula": "Sc2FeCo5B2", "space_group": "P4/mbm", "property": "magnetic moments under pressure", "method": {"name": "r²SCAN, from cells of slightly less and more volume with the shape and atoms relaxed, at 0 K", "program": "dft", "known_error": "In our tests of r²SCAN on three strongly magnetic metals, the net moment's fall with pressure was within 12% of the measured one in two of them, but three times too small in YFe₂, and in 29 crystals whose d ln m/d ln V was 1 or more, another meta-GGA found no magnetic order in half, and typically differed by a factor of two in the rest."}, "notes": ["The remaining notes are on the crystal's structure and ground state.", "r²SCAN puts the magnetic metals Cr, Fe and Co too low in energy beside many of their compounds, so one that has been made can seem unstable, most of all where that element is among its competing phases.", "r²SCAN can give a metal moments that are too large, or that the real one lacks, and can choose the wrong order."], "structure": {"cell": {"a": 8.702, "c": 2.919}, "sites": [["Sc", "4g", 0.1767, 0.6767, 0], ["Fe", "2a", 0, 0, 0], ["Co", "2c", 0, 0.5, 0.5], ["Co", "8j", 0.067, 0.2186, 0.5], ["B", "4g", 0.379, 0.879, 0]], "relaxed_in": "r²SCAN", "starting_structure": "a calculated one from the Alexandria database"}, "values": {"log_moment_slope_with_log_volume": 1.19, "hydrostatic_bulk_modulus_GPa": 190}, "ground_state": {"method": "r²SCAN", "program": "dft", "energy_above_hull_meV_per_atom": 2, "magnetic_order": "ferrimagnetic"}, "notes_on_the_results": {"notes": ["With 2% less and more volume (steps of 0.02 in ln V), and the shape and atoms relaxed, in the same magnetic order, the pressure changes by +3.99 and −3.63 GPa, which is a bulk modulus of 190 GPa. Each 1% of volume changes a by 0.33% and c by 0.34%.", "The integral of the spin density's size, which is 0.93 μB per atom, changes by −2.33% when squeezed and by +2.44% when stretched, so d ln m/d ln V is 1.19. The net moment changes by −0.014 and +0.017 μB per formula unit."]}, "run_times": {"this_property": ["r²SCAN relaxation in a fixed cell, 5 runs (20 atoms, 384 k-points, spin-polarised): from 31 s (4 steps) to 56 s (3 steps) on 16 vCPUs, summing to 3.8 min."]}}